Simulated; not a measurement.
{"formula": "ThScZn2Ga2", "space_group": "P-3m1", "property": "orbital make-up of the electronic states", "method": {"name": "r²SCAN, with Löwdin's projections of the states", "program": "our DFT code", "known_error": "In our tests on 61 crystals, our DFT code and VASP agreed within 0.05 eV on a centre and 1 point on a share nine times in ten, but another choice of orbitals often changes a share by 10 to 60% of itself, and typically moves a centre by 0.1 eV, or by 0.3 for an early metal's d and 0.7 for a metal's p."}, "notes": ["Our DFT code projects the states on free atoms' orbitals, made orthogonal by Löwdin's method, and our own script averages over energy, so counts and shares are approximate.", "A shell's centre is the mean energy of the middle 80% of its filled states, over all its element's atoms, and its marks are the means around their 10% and 90% points. Its count includes its share of the bonds, so a formally empty shell has one too.", "In our tests against measurement (in arXiv:1505.05245 and arXiv:2007.11150), r²SCAN put the d states of Zn and Cd 1.6 to 3.2 eV too high.", "Energies are from the Fermi level, and states are counted down to −12 eV, or −17 for Th 6d, Sc 3d, Zn 3d, Ga 4s and Ga 4p. A shell may have gaps between its marks, so its centre is a mean and needn't be a level. Weight in a distant band can pull a mark far out, and the centre too.", "Densities of states are of both spins, and are converged to about 5%, except beside narrow peaks and in dips. Those at the Fermi level are averaged over about 0.1 eV, so beside a steep edge they take in its tail.", "The rest of the states lies in shells that aren't named, such as most elements' outer s, or in no orbital, as between the atoms. Most metals' empty p shells aren't projected on, so their neighbours' counts and shares take in part of that weight.", "The d shells of Th and Sc are wide enough to take in part of the neighbours' states, so their weight in the filled states and at the Fermi level can be too high.", "The f shell of Th is empty in the free atom, so its count is mixed in from other states, and its weight in the filled states and at the Fermi level depends much on the projection.", "These states are calculated without spin–orbit coupling, which would split Th 5f and Th 6d."], "structure": {"cell": {"a": 4.331, "c": 7.172}, "sites": [["Th", "1a", 0, 0, 0], ["Sc", "1b", 0, 0, 0.5], ["Zn", "2d", "1/3", "2/3", 0.2968], ["Ga", "2d", "1/3", "2/3", 0.7203]], "relaxed_in": "r²SCAN", "starting_structure": "a calculated one from the Alexandria database"}, "values": {"filled_shells": {"Th 6d": {"electrons_per_atom": 3.2, "centre_eV": -2.06, "lower_mark_eV": -6.5, "upper_mark_eV": -0.4}, "Th 5f": {"electrons_per_atom": 0.4, "centre_eV": -1.58, "lower_mark_eV": -5.0, "upper_mark_eV": -0.2}, "Sc 3d": {"electrons_per_atom": 2.0, "centre_eV": -1.94, "lower_mark_eV": -6.1, "upper_mark_eV": -0.2}, "Zn 3d": {"electrons_per_atom": 9.9, "centre_eV": -7.61, "lower_mark_eV": -7.9, "upper_mark_eV": -7.3}, "Ga 4s": {"electrons_per_atom": 1.3, "centre_eV": -6.79, "lower_mark_eV": -8.7, "upper_mark_eV": -3.3}, "Ga 4p": {"electrons_per_atom": 2.9, "centre_eV": -2.46, "lower_mark_eV": -6.1, "upper_mark_eV": -0.8}}, "states_at_the_fermi_level_per_eV_per_atom": 0.45, "mean_states_per_eV_per_atom_in_ranges_from_the_fermi_level": {"−1.5 to 0 eV": 0.59, "−0.3 to 0 eV": 0.46, "0 to 0.3 eV": 0.43, "0 to 1.5 eV": 0.6}, "shares_at_the_fermi_level_percent": {"Sc 3d": 34, "Th 6d": 32, "Ga 4p": 14, "Th 5f": 9, "Zn 3d": 1, "the rest": 9}, "states_at_the_fermi_level_per_eV_per_atom_of_its_element": {"Th 6d": 0.87, "Th 5f": 0.24, "Sc 3d": 0.92, "Zn 3d": 0.015, "Ga 4s": 0.006, "Ga 4p": 0.19}}, "ground_state": {"method": "r²SCAN", "program": "our DFT code", "energy_above_hull_meV_per_atom": 1, "magnetic_order": "none"}, "notes_on_the_results": {"notes": ["Within 1.5 eV of the Fermi level the density of states, per eV and atom and averaged over about 0.1 eV, is highest (1.03) at +1.35 eV. Within 1.5 eV of the Fermi level it is lowest (0.32) at −0.35 eV."]}, "run_times": {"this_property": ["Our DFT code, r²SCAN single point with density of states (6 atoms, 500 k-points, 2,916-point k-mesh for the density of states): 13 s on 16 vCPUs (Intel Xeon)."]}}